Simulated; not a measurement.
{"formula": "Ta2FePtSn2", "space_group": "I-42d", "property": "point defect", "of": {"defect": "Ge on Sn's site"}, "method": {"name": "r²SCAN supercell at one k-point, searched from several starting structures in PBEsol, corrected for its size, and set against HSE06's band edges", "program": "VASP 6.6.1, with our DFT code for the band edges and the permittivity, and pydefect 0.10.1 for the correction"}, "notes": ["Charges from +2 to −2 were calculated, in a supercell of 60 atoms whose images lie 11.4 Å apart. There, at one mean-value k-point, away from Γ, VASP relaxed 15 defect structures with PBEsol, and then, with r²SCAN, the best at each charge that the defect held. A relaxation stops, often at its first step in the second functional, once it is predicted to gain under 4 meV more in the first or 8 meV in the second, and that gain is counted. One that runs out of steps may have up to 50 meV left. The size correction (after Kumagai and Oba) uses a static permittivity of 31 to 32 by axis.", "An electron that might trap itself beside it wasn't sought. Only the nearest neighbours are listed, so longer bonds may be left out. HSE06 may make the gap of a non-magnetic compound of Fe far too wide, as it does pyrite's by over 1 eV, so levels may lie nearer one edge or both than is given. The edges' error also passes into the formation energies of charged states, and of those with a shallow or localised carrier.", "The remaining notes are on the crystal's structure and ground state.", "r²SCAN puts the magnetic metals Cr, Fe and Co too low in energy beside many of their compounds, so one that has been made can seem unstable, most of all where that element is among its competing phases.", "In an intermetallic compound, boride, carbide or silicide of a transition metal, the gap in r²SCAN can be too wide as well as too narrow."], "caution": "The crystal's structure or ground state is in some doubt; see the notes after the results.", "structure": {"cell": {"a": 6.107, "c": 12.094}, "sites": [["Ta", "8d", 0.2348, 0.25, 0.125], ["Fe", "4a", 0, 0, 0], ["Pt", "4b", 0, 0, 0.5], ["Sn", "8d", 0.7638, 0.25, 0.125]], "relaxed_in": "r²SCAN", "starting_structure": "a calculated one from the Open Quantum Materials Database"}, "values": {"host_band_gap_eV": 1.4, "stable_charges": [0], "transition_levels": [], "formation_energy_with_fermi_level_at_valence_band_top_eV": {"0": 0.64}, "formation_energy_with_fermi_level_in_mid_gap_eV": 0.64, "growth_for_these_energies": {"favours_the_defect": "most", "chemical_potentials_from_elements_at_0_K_eV": {"Ge": -0.87, "Sn": 0.0}, "in_equilibrium_with": ["elemental Sn", "solid Ta₄Pt₅Sn₅ from OQMD", "solid Ta₃Ge from the Materials Project", "solid Ta₂Fe₃Ge from Alexandria"]}}, "ground_state": {"method": "r²SCAN", "program": "our DFT code", "energy_above_hull_meV_per_atom": 9, "magnetic_order": "none"}, "notes_on_the_results": {"notes": ["Aligned by the mean electrostatic potential, HSE06's valence-band top lies 0.26 eV below r²SCAN's, and its conduction-band bottom 0.13 eV above r²SCAN's, whose gap is 1.01 eV with the supercell's settings. These values leave out spin–orbit coupling, which narrows the ground state's gap by 0.05 eV. Unless it is said below, a deep level stays put while those edges move, so its depth changes by that edge's shift.", "The defect is neutral at every Fermi level, with no level in the gap.", "At a charge of 0, it has 2 Fe at 2.50 Å, 2 Pt at 2.63 Å and 5 Ta at 2.79 to 3.01 Å, where Sn had 2 Fe at 2.59 Å, 2 Pt at 2.69 Å and 5 Ta at 2.88 to 3.05 Å.", "The remaining notes are on the crystal's structure and ground state.", "The crystal lies 9 meV per atom above another structure of this formula, one from our own calculations in space group R3m."], "on_the_method": {"known_error": "This sort of defect wasn't checked systematically, but donors' levels deeper than 0.1 eV were 0.4 eV from measured ones on average, and anion vacancies' 0.6 eV; formation energies were 0.5 eV off for Schottky and Frenkel pairs, nearly all in halides, and a like calculation of neutral oxygen vacancies was 0.8 eV off."}}, "run_times": {"this_property": ["Our DFT code, r²SCAN single point (12 atoms, 75 k-points): 12 s on 4 vCPUs (AMD EPYC).", "Our DFT code, HSE06 single point with band energies (12 atoms, 75 k-points, bands at 3 k-points): 88 s on 16 vCPUs (AMD EPYC).", "Our DFT code, r²SCAN single point with band energies (12 atoms, 75 k-points, bands at 4 k-points): 9 s on 4 vCPUs (AMD EPYC).", "Our DFT code, r²SCAN DFPT Γ-point phonons, permittivity and Born charges with their ground state (12 atoms, 5×5×5 k-mesh, further k-points of its own for the field's response): 99 s on 16 vCPUs (AMD EPYC).", "pydefect, finite-size charge corrections, 12 runs: 2 to 3 s each on 4 vCPUs, summing to 26 s.", "Its runs, timed or not, include those on the perfect crystal, and any on an element, but not those behind its hull of competing phases."]}}